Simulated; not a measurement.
{"formula": "K2BaThTe4", "space_group": "P2/m", "property": "orbital make-up of the electronic states", "method": {"name": "r²SCAN+rVV10, with Löwdin's projections of the states", "program": "our DFT code", "known_error": "In our tests on 61 crystals, our DFT code and VASP agreed within 0.05 eV on a centre and 1 point on a share nine times in ten, but another choice of orbitals often changes a share by 10 to 60% of itself, and typically moves a centre by 0.1 eV, or by 0.3 for an early metal's d and 0.7 for a metal's p."}, "notes": ["Our DFT code projects the states on free atoms' orbitals, made orthogonal by Löwdin's method, and our own script averages over energy, so counts and shares are approximate.", "A shell's centre is the mean energy of the middle 80% of its filled states, over all its element's atoms, and its marks are the means around their 10% and 90% points. Its count includes its share of the bonds, so a formally empty shell has one too.", "Energies are from the valence-band top, and states are counted down to −12 eV, or −17 for K 3p, Ba 5p, Th 6d, Te 5s and Te 5p. A shell may have gaps between its marks, so its centre is a mean and needn't be a level. Weight in a distant band can pull a mark far out, and the centre too.", "The shares of the highest filled and the lowest empty state are means over any states that are degenerate with them. Those within 0.3 eV can differ, since a flatter band nearby can outweigh that state.", "In reality the 5f states of Th are much changed by spin–orbit coupling and by correlation, which are left out, so their figures are only a rough guide.", "The rest of the states lies in shells that aren't named, such as most elements' outer s, or in no orbital, as between the atoms. Most metals' empty p shells aren't projected on, so their neighbours' counts and shares take in part of that weight.", "The empty d shell of Ba is projected on for the shares, and not for the counts.", "The d shells of Ba and Th are wide enough to take in part of the neighbours' states, so their weight in the filled states can be too high.", "The f shell of Th is empty in the free atom, so its count is mixed in from other states, and its weight in the filled states depends much on the projection.", "r²SCAN puts the empty f levels of Th too low, so their share of the lowest empty states can be too high.", "These states are calculated without spin–orbit coupling, which would split Ba 5p, Te 5p, Th 5f and Th 6d.", "The remaining notes are on the crystal's structure and ground state.", "The gap in r²SCAN+rVV10 is typically 20 to 30% too narrow, by our tests.", "With spin–orbit coupling a gap in r²SCAN+rVV10 is usually too narrow, so it needn't be nearer the real one than the gap without."], "values": {"filled_shells": {"K 3p": {"electrons_per_atom": 6.0, "centre_eV": -13.53, "lower_mark_eV": -14.0, "upper_mark_eV": -13.1}, "Ba 5p": {"electrons_per_atom": 6.0, "centre_eV": -12.49, "lower_mark_eV": -12.6, "upper_mark_eV": -11.8}, "Th 6d": {"electrons_per_atom": 2.3, "centre_eV": null, "lower_mark_eV": null, "upper_mark_eV": -1.1}, "Th 5f": {"electrons_per_atom": 0.6, "centre_eV": -0.83, "lower_mark_eV": -2.7, "upper_mark_eV": -0.3}, "Te 5s": {"electrons_per_atom": 1.8, "centre_eV": -9.65, "lower_mark_eV": -10.3, "upper_mark_eV": -9.2}, "Te 5p": {"electrons_per_atom": 4.9, "centre_eV": -1.25, "lower_mark_eV": -2.3, "upper_mark_eV": -0.4}}, "shares_within_0.3_eV_of_the_valence_band_top_percent": {"Te 5p": 90, "Th 5f": 4, "Th 6d": 2, "Ba 5d": 2, "the rest": 3}, "shares_within_0.3_eV_of_the_conduction_band_bottom_percent": {"Th 6d": 69, "Te 5p": 6, "Th 5f": 6, "Ba 5d": 5, "Te 5s": 1, "the rest": 13}, "shares_of_the_highest_filled_state_percent": {"Te 5p": 91, "Th 5f": 7, "the rest": 2}, "shares_of_the_lowest_empty_state_percent": {"Th 6d": 70, "Ba 5d": 10, "Te 5p": 5, "the rest": 14}}, "structure": {"cell": {"a": 8.385, "b": 4.743, "c": 8.489, "beta": 108.45}, "sites": [["K", "1a", 0, 0, 0], ["K", "1e", 0.5, 0.5, 0], ["Ba", "1f", 0, 0.5, 0.5], ["Th", "1g", 0.5, 0, 0.5], ["Te", "2m", 0.271, 0, 0.7258], ["Te", "2n", 0.2824, 0.5, 0.2815]], "relaxed_in": "r²SCAN+rVV10", "starting_structure": "a calculated one from the Alexandria database"}, "ground_state": {"method": "r²SCAN+rVV10", "program": "our DFT code", "energy_above_hull_meV_per_atom": 26, "magnetic_order": "none"}, "notes_on_the_results": {"notes": ["Part of Th 6d lies far down, among the s bands, which pull its lower mark down to −8.7 eV, and can pull its centre too, which comes out at −2.41 eV, so neither is given as a value.", "The highest energy at which K 3p holds most of the states is −13.04 eV, and the next band begins 0.35 eV above that. The highest energy at which Ba 5p holds most of the states is −12.29 eV, and the next band begins 1.90 eV above that."]}, "run_times": {"this_property": ["Our DFT code, r²SCAN+rVV10 single point with density of states, 2 runs (8 atoms, 72 k-points, 588-point k-mesh for the density of states): 34 to 50 s each on 16 vCPUs (Intel Xeon).", "Of these, the runs added for the analysis of the shells (methods run: r²SCAN+rVV10) used 9.1 vCPU-minutes.", "Of these, the runs added for the analysis of the band edges (methods run: r²SCAN+rVV10) used 13 vCPU-minutes.", "A calculation may also rest on runs that weren't added for it."]}}